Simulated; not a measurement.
{"formula": "BaCuZn", "space_group": "P6_3/mmc", "property": "plasma frequency and Fermi velocity", "method": {"name": "r²SCAN", "program": "The DFT code and BoltzTraP2 26.3.1", "known_error": "In our tests on 28 metals, its plasma frequencies missed the measured ones by 13% in the median and were mostly too high, most of all in the magnets Fe and FeSn, at 1.7 and 2.6 times the measured."}, "notes": ["BoltzTraP2 interpolated the bands from 1771 irreducible k-points. The sums over the Fermi surface are at 300 K, without spin–orbit coupling. The plasma frequency is Drude's, unscreened. All electrons are taken to have one mean free path λ, which isn't calculated. Correlations that make electrons heavier are left out."], "values": {"plasma_frequency_eV": 4.88, "rms_fermi_velocity_1e5_m_per_s": 6.19, "resistivity_times_mean_free_path_1e-16_ohm_m2": 13.8, "lowest_plasma_frequency_eV": 4.15, "highest_plasma_frequency_eV": 5.21, "resistivity_times_mean_free_path_along_best_axis_1e-16_ohm_m2": 13.1, "resistivity_times_mean_free_path_along_worst_axis_1e-16_ohm_m2": 15.5}, "structure": {"cell": {"a": 4.467, "c": 9.149}, "sites": [["Ba", "2a", 0, 0, 0], ["Cu", "2c", "1/3", "2/3", 0.25], ["Zn", "2d", "1/3", "2/3", 0.75]], "relaxed_in": "r²SCAN", "starting_structure": "a calculated one from the Alexandria database"}, "ground_state": {"method": "r²SCAN", "program": "dft", "energy_above_hull_meV_per_atom": 55, "magnetic_order": "none"}, "notes_on_the_results": {"notes": ["The plasma frequency is 5.21 eV in the ab plane and 4.15 along c, with a root mean square of 4.88. On their own k-mesh, these sums have 0.63 states per eV and atom at the Fermi level.", "The resistivity times λ is 13.1 × 10⁻¹⁶ Ω m² in the ab plane and 15.5 along c, with a harmonic mean of 13.8."]}, "run_times": {"this_property": ["r²SCAN single point with band energies, 2 runs (6 atoms, 405 k-points): 9 s (bands at 48 k-points) and 12 s (bands at 108 k-points) on 4 vCPUs (AMD EPYC).", "r²SCAN single point with band energies, 7 runs (6 atoms, 405 k-points): from 5 s (bands at 320 k-points) to 44 s (bands at 1,771 k-points) on 16 vCPUs, summing to 1.7 min.", "BoltzTraP2, band interpolation and Boltzmann transport, 5 runs (6 atoms, 5 bands): from 6 s (48 irreducible k-points) to 27 s (1,771 irreducible k-points) on 4 vCPUs (AMD EPYC), summing to 56 s.", "Together these used 32 vCPU-minutes."]}}